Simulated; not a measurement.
{"formula": "SrNiN", "space_group": "P4/mmm", "property": "Bader charges", "method": {"name": "r²SCAN, with Bader's analysis of the density", "program": "our DFT code", "known_error": "In our tests on over 100 crystals, our DFT code's and VASP's mean charges of an element differed by 0.01 e in the median, and by about 0.3 e at most, in perchlorates, where our DFT code's match a calculation with all the electrons."}, "notes": ["A Bader charge is not an oxidation state: in a salt it's usually smaller, and in an alloy it also counts how the atoms share the space.", "Our own script averages the atoms' charges, and gives any maximum of the density on a bond between two like atoms of a non-metal or metalloid to those atoms.", "Electrons between the atoms, as in an electride, count as an atom's unless the density has a maximum there."], "caution": "The crystal's structure or ground state is in some doubt; see the notes after the results.", "structure": {"cell": {"a": 3.823, "c": 3.512}, "sites": [["Sr", "1a", 0, 0, 0], ["Ni", "1d", 0.5, 0.5, 0.5], ["N", "1c", 0.5, 0.5, 0]], "relaxed_in": "r²SCAN", "starting_structure": "a calculated one from the Alexandria database"}, "values": {"mean_charges_e": {"Sr": 1.42, "Ni": 0.04, "N": -1.46}, "mean_basin_volumes_Å3": {"Sr": 18.0, "Ni": 19.2, "N": 14.2}}, "ground_state": {"method": "r²SCAN", "program": "our DFT code", "energy_above_hull_meV_per_atom": null, "magnetic_order": "antiferromagnetic"}, "notes_on_the_results": {"notes": ["The remaining notes are on the crystal's structure and ground state.", "Only some starts reach its moments, and DFT often gives such a metal moments that the real one lacks, so this one's may not be real.", "The ground state's bands, in r²SCAN, touch or overlap only slightly, and that functional can close a real gap.", "Along its straight Ni–N chains the spins run two up and two down, with 0.42 μB within each Ni atom's sphere.", "Its energy above the hull isn't given, since the listed energies of the other structures of this formula come from searches without this order's period of four Ni atoms."]}, "run_times": {"this_property": ["Our DFT code, r²SCAN single point with Bader charges (12 atoms, 512 k-points, spin-polarised): 1.9 min on 4 vCPUs (Intel Xeon)."]}}